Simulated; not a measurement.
{"formula": "EuIrIn4", "space_group": "Pmma", "property": "Bader charges", "method": {"name": "r²SCAN, with Bader's analysis of the density", "program": "our DFT code", "known_error": "In our tests on over 100 crystals, our DFT code's and VASP's mean charges of an element differed by 0.01 e in the median, and by about 0.3 e at most, in perchlorates, where our DFT code's match a calculation with all the electrons."}, "notes": ["Sites are numbered by element in the order of the structure's list, and are given only where an element's atoms differ by 0.05 e or more.", "A Bader charge is not an oxidation state: in a salt it's usually smaller, and in an alloy it also counts how the atoms share the space.", "Our own script averages the atoms' charges, and gives any maximum of the density on a bond between two like atoms of a non-metal or metalloid to those atoms.", "Electrons between the atoms, as in an electride, count as an atom's unless the density has a maximum there.", "The values leave out spin–orbit coupling.", "The remaining notes are on the crystal's structure and ground state.", "r²SCAN puts Eu's filled 4f levels too high, which narrows the gap of a compound of divalent Eu or closes it, and its volume can be 5% too small.", "r²SCAN can choose the wrong magnetic order in a metal."], "caution": "The crystal's structure or ground state is in some doubt; see the notes after the results.", "structure": {"cell": {"a": 8.597, "b": 4.346, "c": 7.564}, "sites": [["Eu", "2e", 0.25, 0, 0.3928], ["Ir", "2e", 0.25, 0, 0.8039], ["In", "2a", 0, 0, 0], ["In", "2f", 0.25, 0.5, 0.0616], ["In", "4j", 0.0652, 0.5, 0.687]], "relaxed_in": "r²SCAN", "starting_structure": "a calculated one from the Open Quantum Materials Database"}, "values": {"mean_charges_e": {"Eu": 1.27, "Ir": -1.43, "In": 0.04}, "charges_of_unlike_sites_e": {"In1": 0.3, "In2": -0.09, "In3": -0.03}, "mean_basin_volumes_Å3": {"Eu": 21.8, "Ir": 24.6, "In": 23.7}}, "ground_state": {"method": "r²SCAN", "program": "our DFT code", "energy_above_hull_meV_per_atom": 5, "magnetic_order": "antiferromagnetic", "kind_of_order_is_decided_in_this_method": false}, "notes_on_the_results": {"notes": ["The remaining notes are on the crystal's structure and ground state.", "The magnetic order is undecided, since the lowest states are too close to rank with confidence.", "Spin–orbit coupling takes the ground state's density of states at the Fermi level from 0.41 to 0.56 per eV per atom."]}, "run_times": {"this_property": ["Our DFT code, r²SCAN single point with Bader charges (24 atoms, 180 k-points, spin-polarised): 88 s on 16 vCPUs (AMD EPYC)."]}}